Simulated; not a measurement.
{"formula": "Y2Fe17", "space_group": "R-3m", "property": "Bader charges", "method": {"name": "r²SCAN, with Bader's analysis of the density", "program": "our DFT code", "known_error": "In our tests on over 100 crystals, our DFT code's and VASP's mean charges of an element differed by 0.01 e in the median, and by about 0.3 e at most, in perchlorates, where our DFT code's match a calculation with all the electrons."}, "notes": ["Sites are numbered by element in the order of the structure's list, and are given only where an element's atoms differ by 0.05 e or more.", "A Bader charge is not an oxidation state: in a salt it's usually smaller, and in an alloy it also counts how the atoms share the space.", "Our own script averages the atoms' charges, and gives any maximum of the density on a bond between two like atoms of a non-metal or metalloid to those atoms.", "Electrons between the atoms, as in an electride, count as an atom's unless the density has a maximum there.", "The remaining notes are on the crystal's structure and ground state.", "r²SCAN puts the magnetic metals Cr, Fe and Co too low in energy beside many of their compounds, so one that has been made can seem unstable, most of all where that element is among its competing phases.", "r²SCAN can give a metal moments that are too large, or that the real one lacks, and can choose the wrong order."], "structure": {"cell": {"a": 8.559, "c": 12.355}, "sites": [["Y", "6c", 0, 0, 0.3397], ["Fe", "6c", 0, 0, 0.0966], ["Fe", "9d", 0.5, 0, 0.5], ["Fe", "18f", 0.2925, 0, 0], ["Fe", "18h", 0.1663, 0.8337, 0.1784]], "relaxed_in": "r²SCAN", "starting_structure": "a calculated one from the Materials Project"}, "values": {"mean_charges_e": {"Y": 1.66, "Fe": -0.2}, "charges_of_unlike_sites_e": {"Fe1": 0.08, "Fe2": -0.27, "Fe3": -0.17, "Fe4": -0.27}, "mean_basin_volumes_Å3": {"Y": 14.7, "Fe": 13.6}}, "ground_state": {"method": "r²SCAN", "program": "our DFT code", "energy_above_hull_meV_per_atom": 12, "magnetic_order": "ferromagnetic"}, "run_times": {"this_property": ["Our DFT code, r²SCAN single point with Bader charges (19 atoms, 400 k-points, spin-polarised): 68 s on 16 vCPUs (AMD EPYC)."]}}